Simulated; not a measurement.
{"formula": "Y4Ru3Ag", "space_group": "P4/mmm", "property": "Bader charges", "method": {"name": "r²SCAN, with Bader's analysis of the density", "program": "our DFT code", "known_error": "In our tests on over 100 crystals, our DFT code's and VASP's mean charges of an element differed by 0.01 e in the median, and by about 0.3 e at most, in perchlorates, where our DFT code's match a calculation with all the electrons."}, "notes": ["Sites are numbered by element in the order of the structure's list, and are given only where an element's atoms differ by 0.05 e or more.", "A Bader charge is not an oxidation state: in a salt it's usually smaller, and in an alloy it also counts how the atoms share the space.", "Our own script averages the atoms' charges, and gives any maximum of the density on a bond between two like atoms of a non-metal or metalloid to those atoms.", "Electrons between the atoms, as in an electride, count as an atom's unless the density has a maximum there."], "caution": "The crystal's structure or ground state is in some doubt; see the notes after the results.", "structure": {"cell": {"a": 4.861, "c": 6.913}, "sites": [["Y", "4i", 0, 0.5, 0.2398], ["Ru", "1a", 0, 0, 0], ["Ru", "1b", 0, 0, 0.5], ["Ru", "1c", 0.5, 0.5, 0], ["Ag", "1d", 0.5, 0.5, 0.5]], "relaxed_in": "r²SCAN", "starting_structure": "a calculated one from the Alexandria database"}, "values": {"mean_charges_e": {"Y": 1.52, "Ru": -1.67, "Ag": -1.09}, "charges_of_unlike_sites_e": {"Ru1": -1.62, "Ru2": -1.66, "Ru3": -1.73}, "mean_basin_volumes_Å3": {"Y": 14.9, "Ru": 26.5, "Ag": 24.3}}, "ground_state": {"method": "r²SCAN", "program": "our DFT code", "energy_above_hull_meV_per_atom": 15, "magnetic_order": "none"}, "notes_on_the_results": {"notes": ["The remaining notes are on the crystal's structure and ground state.", "Another structure of this formula, one built by analogy with a form of Tm₄Ru₃Ag, in space group P4/mmm too but with its atoms arranged differently, lies 5 meV per atom below the crystal."]}, "run_times": {"this_property": ["Our DFT code, r²SCAN single point with Bader charges (8 atoms, 490 k-points): 27 s on 4 vCPUs (Intel Xeon)."]}}